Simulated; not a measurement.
{"formula": "KSr2IO6", "space_group": "P2_1/c", "property": "spin–orbit splittings at the band edges", "method": {"name": "r²SCAN with spin–orbit coupling", "program": "dft", "known_error": "In our tests on 11 semiconductors with no atom heavier than tellurium, r²SCAN's split-off energies were typically 5% under the measured ones (in Carrier and Wei, arXiv:cond-mat/0403409), while its gaps are usually too narrow, and its spin splittings have had only one test against measurement (Sakano et al., arXiv:1205.3005)."}, "notes": ["The bands, and so the gap, were made self-consistent with spin–orbit coupling, with no atom moved.", "The crystal has an inversion, which with time reversal keeps every level twofold, so no band's spins are split.", "Coordinates of k are in the reciprocal axes of the conventional cell.", "The remaining notes are on the crystal's structure and ground state.", "The gap in r²SCAN is typically 20 to 30% too narrow, by our tests."], "caution": "The crystal's structure or ground state is in some doubt; see the notes after the results.", "structure": {"cell": {"a": 5.86, "b": 6.222, "c": 10.137, "beta": 124.03}, "sites": [["K", "2a", 0, 0, 0], ["Sr", "4e", 0.2243, 0.0523, 0.7418], ["I", "2d", 0.5, 0, 0.5], ["O", "4e", 0.1979, 0.1632, 0.4615], ["O", "4e", 0.2688, 0.7454, 0.9171], ["O", "4e", 0.4103, 0.0709, 0.2954]], "relaxed_in": "r²SCAN", "starting_structure": "a guess, made by putting other elements into another crystal's structure, and relaxing or resizing it with learned potentials"}, "values": {"r²SCAN_gap_without_the_coupling_eV": 3.52, "r²SCAN_gap_with_the_coupling_eV": 3.53, "valence_top_at": "zone-boundary point k = (0.5, 0, 0)", "conduction_bottom_at": "Γ", "valence_spin_splitting_meV": 0, "valence_spin_splitting_coefficient_α_eV_Å": 0, "conduction_spin_splitting_meV": 0, "conduction_spin_splitting_coefficient_α_eV_Å": 0}, "ground_state": {"method": "r²SCAN", "program": "dft", "energy_above_hull_meV_per_atom": 0, "magnetic_order": "none"}, "notes_on_the_results": {"notes": ["Without the coupling, neither edge is a threefold level that lies clear of the other bands, so no split-off energy is given.", "The remaining notes are on the crystal's structure and ground state.", "Learned potentials relaxed some other structures of this formula and put them higher, and DFT didn't calculate them, so one may still be lower."]}, "run_times": {"this_property": ["r²SCAN+SOC single point with band energies (20 atoms, 36 k-points, with a search for the band edges over many further k-points): 23 s on 16 vCPUs (Intel Xeon)."]}}